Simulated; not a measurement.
{"formula": "Sc3Cu3Sb4", "space_group": "I-43d", "property": "spin–orbit splittings at the band edges", "method": {"name": "r²SCAN with spin–orbit coupling", "program": "dft", "known_error": "In our tests on 11 semiconductors with no atom heavier than tellurium, r²SCAN's split-off energies were typically 5% under the measured ones (in Carrier and Wei, arXiv:cond-mat/0403409), while its gaps are usually too narrow, and its spin splittings have had only one test against measurement (Sakano et al., arXiv:1205.3005)."}, "notes": ["The bands, and so the gap, were made self-consistent with spin–orbit coupling, with no atom moved.", "Coordinates of k are in the reciprocal axes of the conventional cell."], "caution": "The crystal's structure or ground state is in some doubt; see the notes after the results.", "structure": {"cell": {"a": 9.282}, "sites": [["Sc", "12a", 0.375, 0, 0.25], ["Cu", "12b", 0.875, 0, 0.25], ["Sb", "16c", 0.0791, 0.0791, 0.0791]], "relaxed_in": "r²SCAN", "starting_structure": "a calculated one from the Alexandria database"}, "values": {"r²SCAN_gap_without_the_coupling_eV": 0.35, "r²SCAN_gap_with_the_coupling_eV": 0.27, "valence_top_at": "near k = (0.24, 0, 0)", "conduction_bottom_at": "Γ", "valence_spin_splitting_meV": 0, "conduction_spin_splitting_meV": 0}, "ground_state": {"method": "r²SCAN", "program": "dft", "energy_above_hull_meV_per_atom": 50, "magnetic_order": "none"}, "notes_on_the_results": {"notes": ["Without the coupling, neither edge is a threefold level that lies clear of the other bands, so no split-off energy is given.", "Spins at the valence edge: the band's two branches lie within 1 meV of each other. The edge lies 0.165 Å⁻¹ from Γ, where time reversal makes them meet, and 74 meV higher than the band there. That is more than the splitting, so the edge has been moved by something else, and no linear coefficient describes it.", "Spins at the conduction edge: the band's two branches lie within 1 meV of each other. At Γ the level is fourfold, or nearly, so no one linear coefficient describes it.", "The remaining notes are on the crystal's structure and ground state.", "The ground state's band edges weren't searched for again with spin–orbit coupling, so its gap with that may be too wide.", "In r²SCAN, a gap as narrow as this crystal's is often half the real one, or less."]}, "run_times": {"this_property": ["r²SCAN+SOC single point with band energies (20 atoms, 32 k-points, with a search for the band edges over many further k-points): 79 s on 16 vCPUs (AMD EPYC)."]}}